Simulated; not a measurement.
{"formula": "EuGeBr4", "space_group": "C2", "property": "electric field gradients and quadrupole couplings", "method": {"name": "r²SCAN+rVV10", "program": "dft", "known_error": "In our tests on 74 crystals, none a known magnet or with a U, 83 quadrupole couplings lay typically 10% from the measured ones, but small ones can be far off, and in four salts with nearly degenerate d orbitals Fe's Mössbauer splittings were mostly 1.6 to 3 times too large."}, "notes": ["The gradients are for atoms at rest. Vzz is the tensor's principal value of largest size. A coupling is the size of eQVzz/h, for the isotope's tabulated quadrupole moment Q (Stone, IAEA, INDC(NDS)-0833, 2021). A site's number counts its element's sites in the structure's order.", "Spin–orbit coupling is left out, which can move the gradients at and beside Eu. In our tests it moved some heavy elements' by next to nothing, and Bi's in Bi₂Se₃ by over half.", "We haven't compared a gradient at Eu with measurement, so the known error doesn't cover it.", "The gradients are those of the magnetic state, whose order, uneven filling of the orbitals or slight distortion can give a site a gradient or an asymmetry that the structure's symmetry forbids. Where it makes a site's atoms differ, the largest is given. An NQR line leaves out the hyperfine field of that order, which would split it.", "The remaining notes are on the crystal's structure and ground state.", "r²SCAN can make the volume of a compound of divalent Eu 5% too small.", "Going by its formulas, the lowest mixture of competing phases holds more trivalent Eu than the crystal does. r²SCAN binds that ion too weakly, and so puts the crystal too low against that mixture, by up to about 50 meV per atom.", "r²SCAN puts europium's filled 4f states too high, so the real gap may be much wider than r²SCAN's.", "r²SCAN+rVV10 can choose the wrong magnetic order, or give one to a crystal that really has none."], "caution": "Some of these results are doubtful; see the notes after them.", "values": {"sites": {"Eu": {"Vzz_1e21_V_per_m2": 6.11, "asymmetry": 0.17, "isotope": "151Eu", "quadrupole_coupling_size_MHz": 133, "highest_NQR_line_MHz": 39.8}, "Ge": {"Vzz_1e21_V_per_m2": 3.08, "asymmetry": 0.97, "isotope": "73Ge", "quadrupole_coupling_size_MHz": 14.6, "highest_NQR_line_MHz": 2.23}, "Br1": {"Vzz_1e21_V_per_m2": 11.1, "asymmetry": 0.15, "Vzz_axis": "towards a neighbouring Ge", "isotope": "79Br", "quadrupole_coupling_size_MHz": 82.6, "highest_NQR_line_MHz": 41.4}, "Br2": {"Vzz_1e21_V_per_m2": 22.4, "asymmetry": 0.03, "Vzz_axis": "towards a neighbouring Ge", "isotope": "79Br", "quadrupole_coupling_size_MHz": 167, "highest_NQR_line_MHz": 83.6}}}, "structure": {"cell": {"a": 14.256, "b": 4.373, "c": 7.292, "beta": 119.72}, "sites": [["Eu", "2a", 0, 0, 0], ["Ge", "2b", 0, 0.5412, 0.5], ["Br", "4c", 0.1276, 0.5023, 0.9445], ["Br", "4c", 0.1288, 0.9344, 0.4758]], "relaxed_in": "r²SCAN+rVV10", "starting_structure": "a calculated one from the Alexandria database"}, "ground_state": {"method": "r²SCAN+rVV10", "program": "dft", "energy_above_hull_meV_per_atom": 48, "magnetic_order": "ferromagnetic", "kind_of_order_is_decided_in_this_method": false}, "notes_on_the_results": {"notes": ["By Löwdin's projections, Br1's p orbital along the axis of Vzz holds 1.70 electrons, and the two across it 1.82 each on average; Br2's p orbital along the axis of Vzz holds 1.61 electrons, and the two across it 1.84 each on average. These counts move charge from anions to cations, so they compare only between sites with like neighbours, and to about 0.03 electron. In our tests such counts followed large changes of a gradient, but not always those of about 10%.", "Where the asymmetry is near 1, Vzz's sign and axis say little.", "The remaining notes are on the crystal's structure and ground state.", "The magnetic order is undecided, since the lowest states are too close to rank with confidence."]}, "run_times": {"this_property": ["r²SCAN+rVV10 single point with electric field gradients (6 atoms, 200 k-points, spin-polarised): 36 s on 16 vCPUs (Intel Xeon).", "r²SCAN+rVV10 single point (6 atoms, 200 k-points, spin-polarised): 28 s on 16 vCPUs (Intel Xeon).", "Together these used 17 vCPU-minutes."]}}